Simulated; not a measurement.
{"formula": "OsGa2", "space_group": "Fddd", "property": "orbital make-up of the electronic states", "method": {"name": "r²SCAN, with Löwdin's projections of the states", "program": "our DFT code", "known_error": "In our tests on 61 crystals, our DFT code and VASP agreed within 0.05 eV on a centre and 1 point on a share nine times in ten, but another choice of orbitals often changes a share by 10 to 60% of itself, and typically moves a centre by 0.1 eV, or by 0.3 for an early metal's d and 0.7 for a metal's p."}, "notes": ["Our DFT code projects the states on free atoms' orbitals, made orthogonal by Löwdin's method, and our own script averages over energy, so counts and shares are approximate.", "A shell's centre is the mean energy of the middle 80% of its filled states, over all its element's atoms, and its marks are the means around their 10% and 90% points. Its count includes its share of the bonds, so a formally empty shell has one too.", "Energies are from the valence-band top, and states are counted down to −12 eV, or −17 for Ga 4s and Ga 4p. A shell may have gaps between its marks, so its centre is a mean and needn't be a level. Weight in a distant band can pull a mark far out, and the centre too.", "The shares of the highest filled and the lowest empty state are means over any states that are degenerate with them. Those within 0.3 eV can differ, since a flatter band nearby can outweigh that state.", "The rest of the states lies in shells that aren't named, such as most elements' outer s, or in no orbital, as between the atoms. Most metals' empty p shells aren't projected on, so their neighbours' counts and shares take in part of that weight.", "These states are calculated without spin–orbit coupling, which would split Os 5d.", "The remaining notes are on the crystal's structure and ground state.", "In an intermetallic compound, boride, carbide or silicide of a transition metal, the gap in r²SCAN can be too wide as well as too narrow."], "caution": "The crystal's structure or ground state is in some doubt; see the notes after the results.", "structure": {"origin_choice": 2, "cell": {"a": 4.718, "b": 8.256, "c": 8.706}, "sites": [["Os", "8a", 0.125, 0.125, 0.125], ["Ga", "16f", 0.125, 0.4577, 0.125]], "relaxed_in": "r²SCAN", "starting_structure": "a calculated one from the Materials Project"}, "values": {"filled_shells": {"Os 5d": {"electrons_per_atom": 7.2, "centre_eV": -2.52, "lower_mark_eV": -5.4, "upper_mark_eV": -0.6}, "Ga 4s": {"electrons_per_atom": 1.0, "centre_eV": -7.18, "lower_mark_eV": -11.1, "upper_mark_eV": -2.7}, "Ga 4p": {"electrons_per_atom": 2.1, "centre_eV": -4.61, "lower_mark_eV": -9.6, "upper_mark_eV": -1.4}}, "shares_within_0.3_eV_of_the_valence_band_top_percent": {"Os 5d": 83, "Ga 4p": 12, "Ga 4s": 2, "the rest": 3}, "shares_within_0.3_eV_of_the_conduction_band_bottom_percent": {"Os 5d": 70, "Ga 4p": 21, "Ga 4s": 4, "the rest": 6}, "shares_of_the_highest_filled_state_percent": {"Ga 4p": 96, "the rest": 4}, "shares_of_the_lowest_empty_state_percent": {"Os 5d": 82, "Ga 4p": 14, "Ga 4s": 1, "the rest": 3}}, "ground_state": {"method": "r²SCAN", "program": "our DFT code", "energy_above_hull_meV_per_atom": 60, "magnetic_order": "none"}, "notes_on_the_results": {"notes": ["The remaining notes are on the crystal's structure and ground state.", "Learned potentials relaxed some other structures of this formula and put them higher, and DFT didn't calculate them, so one may still be lower."]}, "run_times": {"this_property": ["Our DFT code, r²SCAN single point with density of states (6 atoms, 8×8×8 k-mesh, 15×15×15 k-mesh for the density of states): 11 s on 16 vCPUs (AMD EPYC)."]}}